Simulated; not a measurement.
{"formula": "Ag2InF6", "space_group": "P4_2/mnm", "property": "magnetic moments under pressure", "method": {"name": "r²SCAN, from cells of slightly less and more volume with the shape and atoms relaxed, at 0 K", "program": "dft", "known_error": "In our tests of r²SCAN on three strongly magnetic metals, the net moment's fall with pressure was within 12% of the measured one in two of them, but three times too small in YFe₂, and in 29 crystals whose d ln m/d ln V was 1 or more, another meta-GGA found no magnetic order in half, and typically differed by a factor of two in the rest."}, "notes": ["The remaining notes are on the crystal's structure and ground state.", "Without a U, r²SCAN can turn an insulating oxide or halide with moments into a metal.", "r²SCAN can give a metal moments that are too large, or that the real one lacks, and can choose the wrong order."], "caution": "Some of these results are doubtful; see the notes after them.", "values": {"log_moment_slope_with_log_volume": 0.03, "hydrostatic_bulk_modulus_GPa": 78.7}, "structure": {"cell": {"a": 5.043, "c": 10.711}, "sites": [["Ag", "4e", 0, 0, 0.3343], ["In", "2a", 0, 0, 0], ["F", "4f", 0.2874, 0.2874, 0], ["F", "8j", 0.308, 0.308, 0.3498]], "relaxed_in": "r²SCAN", "starting_structure": "a calculated one from the Alexandria database"}, "ground_state": {"method": "r²SCAN", "program": "dft", "energy_above_hull_meV_per_atom": 27, "magnetic_order": "ferromagnetic"}, "notes_on_the_results": {"notes": ["With 2% less and more volume (steps of 0.02 in ln V), and the shape and atoms relaxed, in the same magnetic order, the pressure changes by +1.65 and −1.50 GPa, which is a bulk modulus of 78.7 GPa. Each 1% of volume changes a by 0.47% and c by 0.07%.", "The integral of the spin density's size, which is 0.12 μB per atom, changes by −0.05% when squeezed and by +0.05% when stretched, so d ln m/d ln V is 0.03. The net moment doesn't change.", "Its elastic constants didn't settle whether the structure is mechanically stable, and these results are for it with its symmetry kept."]}, "run_times": {"this_property": ["r²SCAN relaxation in a fixed cell, 5 runs (18 atoms, 300 k-points, spin-polarised): from 19 s (2 steps) to 45 s (4 steps) on 16 vCPUs (AMD EPYC), summing to 2.4 min."]}}